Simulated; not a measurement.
{"formula": "EuPd2Ge", "space_group": "Pnma", "property": "orbital make-up of the electronic states", "method": {"name": "r²SCAN, with Löwdin's projections of the states", "program": "our DFT code", "known_error": "In our tests on 61 crystals, our DFT code and VASP agreed within 0.05 eV on a centre and 1 point on a share nine times in ten, but another choice of orbitals often changes a share by 10 to 60% of itself, and typically moves a centre by 0.1 eV, or by 0.3 for an early metal's d and 0.7 for a metal's p."}, "notes": ["Our DFT code projects the states on free atoms' orbitals, made orthogonal by Löwdin's method, and our own script averages over energy, so counts and shares are approximate.", "A shell's centre is the mean energy of the middle 80% of its filled states, over all its element's atoms, and its marks are the means around their 10% and 90% points. Its count includes its share of the bonds, so a formally empty shell has one too.", "Energies are from the Fermi level, and states are counted down to −12 eV, or −17 for Eu 5d, Ge 4s and Ge 4p. A shell may have gaps between its marks, so its centre is a mean and needn't be a level. Weight in a distant band can pull a mark far out, and the centre too.", "Densities of states are of both spins, and are converged to about 5%, except beside narrow peaks and in dips. Those at the Fermi level are averaged over about 0.1 eV, so beside a steep edge they take in its tail.", "The rest of the states lies in shells that aren't named, such as most elements' outer s, or in no orbital, as between the atoms. Most metals' empty p shells aren't projected on, so their neighbours' counts and shares take in part of that weight.", "The d shell of Eu is wide enough to take in part of the neighbours' states, so its weight in the filled states and at the Fermi level can be too high.", "These states are calculated without spin–orbit coupling, which would split Eu 4f.", "The remaining notes are on the crystal's structure and ground state.", "r²SCAN puts Eu's filled 4f levels too high, which narrows the gap of a compound of divalent Eu or closes it, and its volume can be 5% too small. It also binds trivalent Eu too weakly, by about 0.6 eV for each Eu atom beyond its usual error, in our test against measurement.", "r²SCAN can choose the wrong magnetic order in a metal."], "caution": "The crystal's structure or ground state is in some doubt; see the notes after the results.", "structure": {"cell": {"a": 7.695, "b": 7, "c": 5.726}, "sites": [["Eu", "4c", 0.0283, 0.25, 0.1398], ["Pd", "8d", 0.169, 0.0543, 0.5945], ["Ge", "4c", 0.3728, 0.25, 0.8566]], "relaxed_in": "r²SCAN", "starting_structure": "a calculated one from the Materials Project"}, "values": {"filled_shells": {"Eu 5d": {"electrons_per_atom": 1.6, "centre_eV": -2.97, "lower_mark_eV": -7.8, "upper_mark_eV": -0.5}, "Eu 4f": {"electrons_per_atom": 6.8, "centre_eV": -0.26, "lower_mark_eV": -0.4, "upper_mark_eV": -0.1}, "Pd 4d": {"electrons_per_atom": 9.3, "centre_eV": -3.12, "lower_mark_eV": -4.6, "upper_mark_eV": -1.8}, "Ge 4s": {"electrons_per_atom": 1.3, "centre_eV": -9.05, "lower_mark_eV": -9.8, "upper_mark_eV": -3.9}, "Ge 4p": {"electrons_per_atom": 2.8, "centre_eV": -3.12, "lower_mark_eV": -5.2, "upper_mark_eV": -0.5}}, "states_at_the_fermi_level_per_eV_per_atom": 0.92, "mean_states_per_eV_per_atom_in_ranges_from_the_fermi_level": {"−1.5 to 0 eV": 1.55, "−0.3 to 0 eV": 4.43, "0 to 0.3 eV": 0.46, "0 to 1.5 eV": 0.39}, "shares_at_the_fermi_level_percent": {"Eu 4f": 57, "Ge 4p": 14, "Pd 4d": 12, "Eu 5d": 10, "Ge 4s": 1, "the rest": 5}, "states_at_the_fermi_level_per_eV_per_atom_of_its_element": {"Eu 5d": 0.37, "Eu 4f": 2.1, "Pd 4d": 0.23, "Ge 4s": 0.034, "Ge 4p": 0.53}}, "ground_state": {"method": "r²SCAN", "program": "our DFT code", "energy_above_hull_meV_per_atom": 0, "magnetic_order": "antiferromagnetic", "kind_of_order_is_decided_in_this_method": false}, "notes_on_the_results": {"notes": ["Within 1.5 eV of the Fermi level the density of states, per eV and atom and averaged over about 0.1 eV, is highest (6.47) at −0.25 eV. It stays above half of that from −0.38 to −0.12 eV. Within 1.5 eV of the Fermi level it is lowest (0.32) at +0.50 eV.", "The remaining notes are on the crystal's structure and ground state.", "The magnetic order is undecided, since the lowest states are too close to rank with confidence."]}, "run_times": {"this_property": ["Our DFT code, r²SCAN single point with density of states (16 atoms, 150 k-points, 1,080-point k-mesh for the density of states, spin-polarised): 5.2 min on 16 vCPUs (AMD EPYC)."]}}